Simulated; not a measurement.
{"material": "amorphous Si₄₀K₂₇Al₂₀Ge₁₃ oxide", "family": "silicate glasses and oxynitrides", "design": {"base": "Si", "second": "Al", "second_percent": 20, "third": "Ge", "third_percent": 13, "fourth": "K", "fourth_percent": 27, "nitrogen": 0}, "nominal_atomic_percent": {"Al": 8.02, "Ge": 5.21, "K": 10.82, "O": 59.92, "Si": 16.03}, "method": "One cell of this glass, which learned potentials quenched from the melt and DFT then relaxed. One cell's values scatter about the glass's. Springs kept the hot anions from pairing. So fast a quench leaves more disorder than a real glass has, and the composition may really crystallise or unmix. VASP then calculated the cells in r²SCAN+rVV10 at one k-point, without spin. A cell counts as relaxed if no force is over 0.15 eV/Å. A learned potential proposes how the ions follow a strain or a field, and directions in which it slides are pinned. That can leave one cell's modulus a fifth too high. The moduli are Voigt's averages, an upper bound. Neighbours are counted within 1.32 times the cation's usual distance to its three nearest anions, and their means are over the cations. The mean bond length averages each kind of bond's median. The formation energy is from the elements' crystals and molecules, whose runs had their own cutoff and k-meshes, with no correction. The electrons' responses are plain r²SCAN's. The spectrum is of independent electrons on a finer mesh, with the empty bands raised by HSE06's shift. Tauc's line is fitted where α is 30,000 to 200,000 per cm, and no gap is given where it ends well below the cells' lowest transitions. The index is at 633 nm, from ε∞ in a finite field, with that spectrum's dispersion.", "check_against_measurements": {"summary": "Against measurements on dense films and bulk glasses of oxides and oxynitrides, this method's mean error, and its root-mean-square error in a change, were: density 1% low and 5% (45 cases); Young's modulus 18% low and 21% (29 cases); index 1% high and 3% (34 cases); dielectric constant κ 3% low and 37% (76 cases); Tauc gap 13% low and 23% (31 cases, and 1 with no value). Over amorphous materials of all sorts, they were 1% high and 2% for 50 bond lengths, and 1% high and 13% for 53 coordination numbers. No formation energy or thermal conductivity was compared.", "properties": {"density": {"bar": "met", "least_change_taken_as_resolved": "12%"}, "Young's modulus": {"bar": "missed, with an error in a change of 21% (23% among films), against a bar of 11% and 64% for predicting no change", "least_change_taken_as_resolved": "26%"}, "refractive index": {"bar": "missed, with an error in a change of 4.1% among films, against a bar of 3.5% and 19% for predicting no change", "least_change_taken_as_resolved": "7%"}, "dielectric constant κ": {"bar": "missed, with an error in a change of 37% (45% among films), against a bar of 15% and 90% for predicting no change", "least_change_taken_as_resolved": "57%"}, "Tauc gap": {"bar": "missed, with an error in a change of 23%, against a bar of 9% and 39% for predicting no change", "least_change_taken_as_resolved": "26%"}, "mean bond length": {"bar": "missed, with an error in a change of 2.7% among films, against a bar of 2% and 22% for predicting no change", "least_change_taken_as_resolved": "4%"}, "mean coordination number": {"bar": "missed, with an error in a change of 13% (15% among films), against a bar of 10% and 69% for predicting no change", "least_change_taken_as_resolved": "17%"}}}, "atoms_in_the_cell": {"Al": 9, "Ge": 5, "K": 11, "O": 61, "Si": 16}, "density_g_per_cm3": 2.489, "youngs_modulus_gpa": 47.943, "mean_coordination": 4.707, "mean_bond_length_angstrom": 2.137, "formation_energy_ev_per_atom": -2.761, "bulk_modulus_gpa": 30.819, "shear_modulus_gpa": 19.32, "failures": [], "structure_from_the_learned_potential": {"cubic_cell_side_angstrom": 11.824, "positions_angstrom": {"Al": [[2.881, 10.688, 6.244], [0.066, 4.511, 8.786], [9.618, 1.754, 10.951], [0.8, 4.91, 11.798], [7.375, 10.742, 6.338], [6.966, 4.46, 6.703], [0.382, 8.613, 6.435], [4.732, 8.594, 6.391], [10.928, 11.531, 11.701]], "Ge": [[2.668, 0.227, 8.817], [9.599, 5.904, 7.586], [9.041, 0.611, 8.128], [11.495, 4.174, 5.948], [11.586, 10.373, 9.059]], "K": [[10.388, 9.357, 3.006], [0.19, 0.98, 6.325], [2.137, 8.087, 9.12], [5.522, 10.472, 3.624], [5.592, 9.599, 9.231], [1.342, 6.5, 3.367], [4.417, 3.833, 4.383], [6.477, 0.097, 11.56], [7.539, 4.347, 10.119], [2.427, 9.84, 0.761], [5.578, 1.949, 8.653]], "O": [[6.093, 4.312, 1.52], [10.436, 5.543, 6.042], [3.894, 6.017, 3.354], [11.52, 3.36, 7.486], [11.165, 3.126, 4.604], [11.071, 5.419, 0.542], [5.667, 9.483, 0.173], [7.62, 11.438, 7.984], [11.106, 10.119, 10.708], [3.509, 5.527, 6.725], [11.701, 8.968, 8.075], [6.946, 2.811, 6.092], [0.491, 11.625, 3.856], [4.071, 7.443, 11.518], [8.54, 7.54, 4.7], [1.522, 4.015, 1.277], [5.792, 2.605, 11.323], [1.186, 10.057, 5.777], [9.61, 3.304, 11.646], [10.792, 1.544, 2.637], [7.688, 5.777, 3.001], [6.116, 7.628, 3.847], [1.679, 1.718, 9.097], [1.495, 7.294, 6.384], [4.124, 0.034, 9.648], [11.418, 1.27, 10.783], [1.294, 4.772, 5.582], [0.15, 11.49, 1.261], [1.674, 1.606, 2.389], [3.02, 10.964, 4.474], [9.221, 1.449, 6.578], [2.018, 1.9, 11.668], [3.532, 9.507, 7.294], [0.526, 3.722, 10.365], [3.927, 8.277, 4.853], [1.929, 6.052, 11.137], [2.742, 0.387, 7.067], [10.85, 8.351, 5.407], [10.558, 5.614, 9.003], [8.791, 1.754, 9.416], [5.999, 9.76, 6.193], [1.257, 9.209, 3.108], [1.39, 5.428, 8.2], [8.704, 2.293, 4.142], [5.645, 4.625, 7.865], [4.192, 4.724, 11.604], [5.243, 7.312, 7.495], [1.463, 10.824, 9.311], [9.081, 7.553, 7.321], [8.322, 4.77, 7.717], [3.914, 2.781, 1.507], [8.826, 9.862, 5.948], [10.617, 11.632, 8.279], [3.935, 6.016, 9.353], [9.312, 0.302, 0.025], [4.363, 8.359, 2.168], [9.846, 3.966, 2.396], [7.246, 0.311, 5.226], [8.396, 5.383, 0.619], [6.776, 5.586, 5.424], [6.308, 6.917, 0.954]], "Si": [[1.914, 5.793, 6.732], [7.062, 5.614, 1.536], [9.768, 4.523, 0.855], [9.309, 8.341, 5.896], [3.538, 6.017, 10.934], [10.077, 2.764, 3.438], [0.332, 0.683, 2.507], [2.31, 2.624, 1.282], [7.271, 6.616, 4.318], [0.968, 2.112, 10.468], [4.629, 5.88, 7.874], [5.184, 8.104, 0.75], [1.54, 10.352, 4.142], [7.985, 1.716, 5.502], [5.043, 3.536, 0.516], [4.486, 7.449, 3.582]]}}, "structure_relaxed_by_dft": {"cubic_cell_side_angstrom": 11.798, "positions_angstrom": {"Al": [[2.888, 10.615, 6.259], [0.064, 4.504, 8.787], [9.561, 1.788, 10.941], [0.803, 4.889, 11.787], [7.296, 10.743, 6.33], [6.95, 4.47, 6.736], [0.365, 8.6, 6.411], [4.704, 8.563, 6.413], [10.83, 11.51, 11.687]], "Ge": [[2.624, 0.163, 8.866], [9.592, 5.905, 7.564], [9.013, 0.65, 8.106], [11.479, 4.154, 5.951], [11.495, 10.347, 9.048]], "K": [[10.495, 9.016, 2.788], [0.233, 0.981, 6.311], [2.025, 8.044, 9.146], [5.513, 10.515, 3.611], [5.568, 9.55, 9.24], [1.507, 6.433, 3.386], [4.964, 3.798, 4.025], [6.464, 0.087, 11.43], [7.502, 4.377, 10.116], [2.488, 9.967, 0.7], [5.423, 1.928, 8.546]], "O": [[6.109, 4.247, 1.397], [10.419, 5.531, 6.015], [4.061, 5.988, 3.3], [11.474, 3.35, 7.501], [11.139, 3.094, 4.616], [11.063, 5.424, 0.559], [5.673, 9.465, 0.174], [7.599, 11.431, 7.968], [10.939, 10.103, 10.676], [3.527, 5.591, 6.73], [11.627, 8.958, 8.04], [6.928, 2.851, 6.058], [0.508, 11.586, 3.846], [4.027, 7.436, 11.556], [8.598, 7.442, 4.625], [1.541, 3.993, 1.283], [5.739, 2.578, 11.165], [1.195, 10.022, 5.762], [9.554, 3.331, 11.65], [10.783, 1.558, 2.614], [7.504, 5.648, 3.051], [6.162, 7.697, 3.887], [1.637, 1.679, 9.072], [1.432, 7.249, 6.385], [4.062, 11.77, 9.737], [11.349, 1.277, 10.774], [1.316, 4.732, 5.596], [0.111, 11.442, 1.248], [1.687, 1.556, 2.363], [3.042, 10.935, 4.496], [9.197, 1.488, 6.553], [2.0, 1.877, 11.627], [3.449, 9.392, 7.324], [0.509, 3.709, 10.362], [3.912, 8.195, 4.882], [1.905, 6.041, 11.11], [2.746, 0.315, 7.119], [10.817, 8.398, 5.359], [10.565, 5.65, 8.983], [8.766, 1.799, 9.392], [5.855, 9.848, 6.219], [1.329, 9.176, 3.083], [1.421, 5.376, 8.212], [8.666, 2.29, 4.103], [5.641, 4.633, 7.908], [4.157, 4.706, 11.544], [5.32, 7.32, 7.504], [1.398, 10.764, 9.386], [9.051, 7.545, 7.263], [8.327, 4.754, 7.725], [3.93, 2.732, 1.446], [8.678, 9.8, 5.882], [10.589, 11.636, 8.234], [3.936, 6.089, 9.347], [9.23, 0.347, 0.043], [4.382, 8.391, 2.205], [9.832, 3.993, 2.425], [7.197, 0.342, 5.225], [8.405, 5.454, 0.68], [6.754, 5.633, 5.493], [6.278, 6.904, 0.968]], "Si": [[1.922, 5.769, 6.739], [7.017, 5.589, 1.529], [9.752, 4.545, 0.884], [9.274, 8.324, 5.828], [3.515, 6.026, 10.917], [10.063, 2.76, 3.435], [0.324, 0.656, 2.495], [2.312, 2.589, 1.268], [7.252, 6.6, 4.334], [0.935, 2.095, 10.441], [4.648, 5.91, 7.88], [5.165, 8.102, 0.775], [1.563, 10.321, 4.133], [7.961, 1.738, 5.482], [5.018, 3.493, 0.416], [4.539, 7.454, 3.592]]}}, "run_times": ["melt and quench on the learned potential PET-MAD-S 1.6 (with VASP's single points, to correct its pressure), 6 runs (98 to 102 atoms): 7,031 to 13,603 s each on 4 vCPUs (AMD EPYC).", "r²SCAN+rVV10 relaxation in VASP, 6 runs (98 to 102 atoms): 646 to 3,262 s each on 16 vCPUs (AMD EPYC, Intel Xeon).", "r²SCAN response to a field in VASP, 4 runs (98 to 101 atoms): 987 to 2,969 s each on 16 vCPUs (AMD EPYC, Intel Xeon).", "r²SCAN+rVV10 force constants in VASP, 4 runs (98 to 101 atoms): 1,058 to 1,993 s each on 16 vCPUs (AMD EPYC).", "r²SCAN+rVV10 elastic constants in VASP, 6 runs (98 to 102 atoms): 2,205 to 3,035 s each on 16 vCPUs (AMD EPYC, Intel Xeon).", "HSE06 levels in VASP, 4 runs (98 to 101 atoms): 167 to 302 s each on 16 vCPUs (AMD EPYC, Intel Xeon).", "r²SCAN optical spectrum in VASP, 4 runs (98 to 101 atoms): 631 to 1,418 s each on 16 vCPUs (AMD EPYC)."]}